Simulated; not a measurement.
{"film": "Ni", "face": "Ni(111)", "precursor": "Ni(CH2CHCH2)Cp", "co_reactants": ["O2", "NH3"], "abbreviations": {"CpH": "cyclopentadiene, C5H6", "Cp": "cyclopentadienyl, C5H5"}, "about": "A calculated cycle of thermal atomic layer deposition (ALD), in growth on one face of the film itself, so it says nothing of nucleation on another material. Its values are calculated, and use a measurement only where they say so. The precursor and the process may never have been tried, and volatility wasn't calculated. * marks an adsorbed species, (g) a gas and (s) a solid. Formulas show which atoms are joined, and no multiple bonds.", "caveat": "In rev-vdW-DF2's tests of this slab with Cl, CO and an adatom, a finer k-mesh than the energies' moved an energy of adsorption by up to 0.01 eV (0.8%), a wider cell (where the site was the same) by 0.007 eV (0.4%), and more held layers by 0.01 eV (0.6%), where the percentages are of those energies' mean size. r²SCAN+rVV10 makes the clean slab a stronger magnet than rev-vdW-DF2 does (0.81 μB an atom against 0.65), and can stand apart on it: counted from CH₄ and H₂, it puts a C atom 0.48 eV higher, against at most 0.13 on the pure metals without spin.", "series": ["Thermal ALD on Ni(111) with O2 and then NH3, in which the metal's precursor changes", "Thermal ALD on Ni(111) from Ni(CH2CHCH2)Cp, in which the co-reactant changes", "Thermal ALD from Ni(CH2CHCH2)Cp and O2 and then NH3, in which the film or its face changes"], "conditions": "Ni(CH2CHCH2)Cp at 10 Pa for 2 s, then O2 at 100 Pa for 10 s, then NH3 at 100 Pa for 10 s, each followed by 5 s in vacuum.", "method": {"slab": "The slab was cut from the crystal at rev-vdW-DF2's lattice (a = 3.497 Å), and is 6.1 Å thick, with its lowest 50% of atoms held. It's a magnet in rev-vdW-DF2, with up to 0.7 μB on an atom, and the learned potentials that proposed its structures take no spin.", "dft": "Plane-wave PAW DFT in our DFT code. Each adsorbed fragment and each step was calculated alone on a slab about 11 to 14 Å wide. Learned potentials proposed poses and paths, and rev-vdW-DF2 gave the structures and the adsorbates' harmonic vibrations. r²SCAN+rVV10, optB88-vdW and RPBE are single points on those. optB88-vdW is close kin to rev-vdW-DF2, so their agreement shows little. RPBE has no dispersion, and can leave a molecule unbound on those structures, which acts as a false barrier to its landing, so its kinetics means little for bulky precursors.", "network": "The steps were listed by rule: the loss of each ligand, the scissions of small fragments, chosen transfers of H and of ligands, and the ways to volatile products. A step outside that list may be faster. A metal complex or silane that any of our cycles doses is taken only in the pose in which it lands, even where a step makes it on the face. Some have a form that is lower by 0.2 to about 2 eV, so such a step can be far too slow. A larger ligand breaks down only by the one or two routes that a rough search with the learned potential PET-MAD found easiest, and takes H in one order. That choice matters: for one Ru precursor, adding other cycles' carbon fragments cut the growth 7 to 600 times, and the precursor's own deposition thousands of times.", "rates": "Harmonic transition-state theory, on the adsorbates' own modes less a saddle's lowest, with those under 50 cm⁻¹ raised to that, and ideal gases with their full entropy. There's no tunnelling, and equivalent paths count once. Diffusion and a molecule's landing in its adsorbed state are assumed to have no barrier. An atom joins or leaves a solid, with no barrier, as a bare adatom. On a flat face a lone one usually lies well above the solid, so the last ligand may leave more easily at a real step or island. A metal atom can also do so with one of the face's O, as at a kink, and in a further run with one halogen. Either can give etching, which may or may not be real. Where DFT's layers of a compound film's own elements, or of Al or Zn, gather into islands, atoms also pass straight between those and the solids, which can speed etching as well as growth, though a step's values are a lone adatom's. Other atoms first have to leave theirs.", "simulation": "Our own mean-field rate equations, with 15 sites a nm² and nothing fitted to measurements, ran from the clean face for up to 100 cycles. Residues can go on building up for thousands, so even a growth that isn't marked as still changing may later fall, or stop. By-products never return, one with a metal, Si or B but no C or H leaves no faster than its vapour pressure in that functional allows (where it isn't also a reactant, and the calculated solids and 100 Pa of O2 can make it up; RPBE's is often many powers of ten above the others', and can give false etching), and the face keeps its structure. In a cycle, residues stay on top and block the face, and a solid that their chemical potentials favour is only noted. The precursor was also run by itself, on the steps that all its cycles on this face share, and once more with its metal's carbides, nitrides, oxides and phosphides free to grow and one atomic layer of the film within reach. Any carbon of its own can also become graphite, with no barrier, in a third such run, and in no other. In those three its own O, and its N except on a nitride, are crowded as its other fragments are. No other solid has a surface of its own, so the model can miss the growth of an oxide that ends a real window. The cycles ended sooner only where they repeated exactly, or were very slow to integrate. Any others are marked as still changing if their deposit varied by over 5% plus 0.005 atoms a nm² in the last 30, unless they swing. A swing's mean can depend on the time steps. Bare foreign adatoms that are under 1e-20 a site name no solid, unless the face also holds islands of them, or bare carbon chains.", "crowding": "A fragment's binding weakens as in DFT's layers of it, or of one with the same two or more atoms other than H, and steeply beyond the densest, which a small cell can make too sharp for a large ligand. Any other, and NH3, is raised by the layer's spreading pressure times its van der Waals footprint, and if it's volatile by at most its binding. Any attraction in DFT's layers is left out, unless single atoms gather into islands. A gas with a calculated vapour pressure counts as volatile above 1e-4 Pa, a sharp switch that can itself start or stop the growth. Only this cycle's own layers lend their curves, so another cycle on this face may crowd the same fragment differently. A molecule that may lie on top of the layer takes almost no room, so one that evaporates slowly can pile up past a layer. A metal complex's saddle is raised as its reactants are, and any other by the mean of its two sides. There are no hydrogen bonds between unlike species, so NH3 and H2O are hindered too much. In 5678 of our rev-vdW-DF2 calculations of a fragment or a saddle in a layer of another, made after this rule was chosen, the mean rise was 0.52 eV, and 0.80 eV by this rule, whose mean error was 0.50 eV (77% of the rises' mean size). 40% of those layers were of O, CO, Cl or F, and 75% on pure metals. A full layer can jam, since a step's products need their whole size in it, which can give a false lack of growth. Growth can be very sensitive to those sizes: making one residue 7% smaller cut one cycle's a hundredfold, and giving fragments that differ only in H their own sizes, in place of one, moved some onsets by over 200 K, in several functionals alike. The model also assumes that H crowds only H, that bare metal atoms crowd only each other, that a co-reactant's own O, N, halogen, Si, B, Al or Zn species crowd only each other (but for O beside a halide or oxide precursor), and that all the rest crowd each other. In DFT's layers those groups do crowd each other. The assumption stands in for a real layer's defects and for reactions on top of it, so the groups' amounts can add up to more than a real face holds. One further run has a single group. Where a layer was calculated in two cells, and its lone fragment binds more strongly in the wider one than in the narrower, that gain is left out, as is any smaller repulsion."}, "checks_against_measurements": ["This model missed our pass mark against published processes (70% of each outcome right, and temperatures within 50 K, better than guessing their median and 75% in order). So did an earlier version, whose cases guided its changes. It ran at its own doses, on flat faces, and is fitted to no case, but wasn't built blind to any. Growth counted, self-limited or not, at any temperature that the paper tried, unless one foreign solid stayed favoured. The figures are rev-vdW-DF2's. Its new cases are too few for a pass. Of 6 processes that grew the metal, it grew it in 3, but all of those are just old cases with one more dose. In 6 that grew an oxide or a nitride, it grew no metal, but nothing else either. For 7 precursors, its temperatures of decomposition were a mean 219 K from the published ones (42% of the absolute temperature; +162 K with its sign), or 120 K (23%; +40 K) if their carbon can become graphite, against 85 K for guessing their median. Many of the published ones are only upper bounds, and one is disputed. On the old cases, which are no test of the changes, it grew the metal in 19 of the 24 that did (RPBE in 4, and rev-vdW-DF2 in 2 if every adsorbate crowds every other), and wrongly in 3 of the 11 that didn't. It was off by 78 K (16%; +58 K) in 18 lowest reported temperatures of growth, against 47 K for guessing, and by 267 K (50%; +255 K) in 8 of decomposition, or 126 K (24%; +37 K) with graphite, against 86 K. Temperatures outside 50 to 650 °C count as those ends, and without graphite 9 of the 15 precursors didn't decompose below 650 °C. Most of the processes that grew the metal burn the ligands of Ru, Rh or Ir, and none confirms the model's growth from a chloride, or of a silicide or an aluminide.", "The model also missed our pass mark on published processes for Co, Cu, Ni, Pt, W and four nitrides, with no silicide or aluminide among them. They were listed beforehand, but the model was then changed after runs on closely related cycles, and a few weren't calculated. In rev-vdW-DF2 it grew the metal in 13 of 15 that did (7 if every adsorbate crowds every other, and 4 in RPBE), though two of those were only a Cu precursor's own decomposition. The count stayed at 13 until more of nitrogen's steps were added, which made it 14, but that came after these results had been seen, so the gain is no test. It grew the metal in just 2 of 12 more that had been set aside as poorer tests. It grew a conducting nitride in 2 of 10 that did, and only from 450 °C. Of 28 that gave an oxide, another nitride or nothing, it wrongly grew the conductor in 11 (4 with that crowding), and nothing in 14. With O₂ or O₃ as the only co-reactant, all 12 processes of Co, Cu, Ni and W really gave oxides, but it gave the metal in 7. It was off by a mean 122 K (23% of the absolute temperature; +89 K with its sign) in 11 lowest reported temperatures of growth, most of all on the nitrides, against 79 K for guessing their median. In 11 temperatures of decomposition, many only bounds and none on Cu or Ni, it was off by 264 K (51%; +264 K), or 135 K (26%; +84 K) with graphite, against 66 K. Those figures count as 650 °C the 2 that didn't grow below that, and the 7 that didn't decompose (1 with graphite).", "Against the tabulated enthalpies of 26 whole reactions of 12 precursors (halides, carbonyls and RuO₄), for each molecule of precursor, the mean absolute error was 1.57 eV (47% of the mean size) in rev-vdW-DF2, 1.59 (47%) in r²SCAN+rVV10, 1.94 (57%) in optB88-vdW and 1.76 (52%) in RPBE. Every one was too far uphill in every method, so the methods' spread doesn't show this error. VASP repeated three of them in all but RPBE, and was a further 0.05 to 0.36 eV uphill (2% to 13% of the error). In rev-vdW-DF2, 93 differences between them of over 0.3 eV (5.1 on average) were 15% off, and 95% had the right sign. So rev-vdW-DF2 missed our pass mark (0.5 eV and 15%). For 3 that burn two precursors' ligands, the mean absolute error was 5.53 eV (8.9% of the mean size) in rev-vdW-DF2, 4.46 (7.1%) in r²SCAN+rVV10, 5.67 (9.1%) in optB88-vdW and 4.88 (7.8%) in RPBE. So rev-vdW-DF2 missed our pass mark (the same).", "Against 15 barriers of small molecules on Ru, Rh, Ir and NiAl, derived from measurements (three are those of functionals that match molecular beams, one of them RPBE), the mean absolute error was 0.41 eV (46% of the mean size) in rev-vdW-DF2, 0.50 (55%) in r²SCAN+rVV10, 0.35 (39%) in optB88-vdW and 0.16 (18%) in RPBE. On average rev-vdW-DF2 put the 7 from the gas 0.56 eV (77%) too low, the 5 splittings on the surface 0.29 eV (31%) too low and the 3 recombinations 0.28 eV (22%) too high. In rev-vdW-DF2, 29 differences between them of over 0.2 eV (0.87 on average) were 58% off, and 86% had the right sign. So rev-vdW-DF2 missed our pass mark (0.2 eV and 25%, with differences under 50% off and 85% right in sign). RPBE met it. Trends between faces are barely tested. No measured case had a halogen, a precursor or a large ligand, or was on Mo or a silicide.", "Against 9 binding energies of H, O and small molecules on Ru, Rh and Ir, derived from measurements, the mean absolute error was 0.33 eV (29% of the mean size) in rev-vdW-DF2, 0.49 (43%) in r²SCAN+rVV10, 0.33 (29%) in optB88-vdW and 0.29 (25%) in RPBE. In rev-vdW-DF2, all of them were too strong. RPBE's error is mostly that of NH₃ and two alkanes, which it binds too weakly or not at all. In rev-vdW-DF2, 7 differences between them of over 0.2 eV (0.61 on average) were 25% off, and 100% had the right sign. So rev-vdW-DF2 missed our pass mark (0.2 eV and 25%, with differences under 50% off and 85% right in sign). Trends between faces are barely tested. No measured case had a halogen, a precursor or a large ligand, or was on Mo or a compound."], "this_network": {"fragments": 107, "steps": {"with a saddle": 189, "with no saddle on their lowest proposed path": 1, "with an estimated top": 7}, "layers": 19}, "how_steps_are_given": "Each functional's list is the reaction energy and the barrier (electronic, in eV), and log10 of the rate constant per second at 200, 300 and 400 °C. All are for the bare face, and count from reactants that lie apart, so crowding changes them. A rate is the constant times each reactant's coverage, and a landing's is for one site at its dose's pressure. The bonds and the prefactor are rev-vdW-DF2's, and the prefactor goes with the electronic barrier at 300 °C. The lists of fastest steps rank only scissions, chosen transfers and desorption, and not additions or most other reverse steps, which may be faster.", "cycle": {"simulation": "rev-vdW-DF2's at 325 °C", "outcome": "self-limited growth", "its last cycle's balance for each Ni atom, to two figures, without traces but with side reactions, which an endless supply of gas can make huge": "Ni(CH2CHCH2)Cp(g) + 8.2 O2(g) + 0.048 NH3(g) → Ni(s) + 6.6 CO2(g) + 1.4 CO(g) + 3.3 H2(g) + 1.7 H2O(g)", "route": "One closed route along that cycle's net flows, for one unit of Ni. Others run beside it, so its net reaction needn't be the balance. On balance this route takes up no NH3.", "net": {"reaction": "Ni(CH2CHCH2)Cp(g) + 44/5 O2(g) → Ni(s) + 8 CO2(g) + 17/5 H2(g) + 8/5 H2O(g)", "electronic energy, and free energy at 200, 300 and 400 °C with each gas at 1 bar, in eV": {"rev-vdW-DF2": [-36.63, -38.47, -38.79, -39.12], "r²SCAN+rVV10": [-36.03, -37.87, -38.19, -38.53], "optB88-vdW": [-36.8, -38.64, -38.96, -39.3], "RPBE": [-36.03, -37.87, -38.19, -38.53]}, "agreement": "The functionals agree on the sign at 300 °C, where they differ by up to 0.77 eV, or 2% of its mean size.", "by_other_methods": {"about": "Enthalpy at 298 K, partly from measurement. The gases and the solid's free atoms are in each method, in Gaussians, with rev-vdW-DF2's vibrations. The atoms condense by their elements' measured enthalpies of sublimation (CRC Handbook, 2000), and a compound forms from its elements in rev-vdW-DF2. It has no spin–orbit coupling, whose lowering of a heavy atom would put deposition further downhill. No rate or simulation uses it. Against the tabulated enthalpies of 12 reductions of gaseous halides and oxides by H₂, the mean absolute error was 0.46 eV (20% of the mean size) in ωB97M-V, 0.55 (23%) in ωB97M(2) and 0.35 (15%) in CCSD(T). So ωB97M-V missed our pass mark (0.5 eV and 15%). On the 26 reactions by which the slabs' methods were checked, the mean absolute error was 0.72 eV (21% of the mean size) in ωB97M-V, 0.85 (25%) in ωB97M(2) and 0.32 (9.4%) in CCSD(T). On the 3 that burn ligands, the mean absolute error was 1.68 eV (2.7% of the mean size) in ωB97M-V, 1.68 (2.7%) in ωB97M(2) and 0.32 (2.1%) in CCSD(T) (on the 1 that gave a value). No scored case had Rh or Ir. The double hybrid ωB97M(2) can break down on Ni and Co complexes: it gives 4.0 eV for Ni(CO)4 → Ni + 4 CO, over twice CCSD(T)'s 1.9. No scored case had Co.", "enthalpy_at_25_°C_eV": {"CCSD(T)": -38.45, "ωB97M-V": -38.79, "ωB97M(2)": -37.14}}}, "doses": [{"dose": "Ni(CH2CHCH2)Cp", "sum": "Ni(CH2CHCH2)Cp(g) + 6/5 O* → Ni(s) + CCHCCHC* + 3/5 CHCCHC* + 3/5 CO2(g) + 17/5 H2(g)", "steps": [{"step": "Ni(CH2CHCH2)Cp(g) → Ni(CH2CHCH2)(Cp)*", "rev-vdW-DF2": [-1.08, 0.0, 3.8, 3.8, 3.7], "r²SCAN+rVV10": [-1.18, 0.0, 3.8, 3.8, 3.7], "optB88-vdW": [-1.03, 0.0, 3.8, 3.8, 3.7], "RPBE": [0.55, 0.55, -6.0, -4.9, -4.1]}, {"step": "Ni(CH2CHCH2)(Cp)* → Ni(CH2CHCH2)* + (Cp)*", "rev-vdW-DF2": [-1.5, 8.1, 8.8, 9.3], "r²SCAN+rVV10": [-1.48, 0.52, 7.5, 8.3, 8.9], "optB88-vdW": [-1.55, 0.48, 8.0, 8.7, 9.2], "RPBE": [-1.3, 0.77, 4.9, 6.1, 7.0], "bonds_at_the_saddle": "Ni–C 1.99 Å", "log10_prefactor": 12.9}, {"step": "(Cp)* → CHCHCHCHCH*", "rev-vdW-DF2": [0.52, 0.9, 3.6, 5.2, 6.3], "r²SCAN+rVV10": [0.49, 0.91, 3.6, 5.1, 6.3], "optB88-vdW": [0.61, 0.97, 2.9, 4.6, 5.8], "RPBE": [0.7, 1.02, 2.4, 4.2, 5.4], "bonds_at_the_saddle": "C–C 2.04 Å", "log10_prefactor": 13.2}, {"step": "CHCHCHCHCH* → CHCHCCHCH* + H*", "rev-vdW-DF2": [-0.2, 0.35, 10.6, 11.0, 11.4], "r²SCAN+rVV10": [-0.29, 0.24, 11.8, 12.1, 12.2], "optB88-vdW": [-0.19, 0.39, 10.2, 10.7, 11.1], "RPBE": [-0.16, 0.39, 10.1, 10.7, 11.1], "bonds_at_the_saddle": "C–H 1.65 Å", "log10_prefactor": 14.1}, {"step": "CHCHCCHCH* → CHCHCCHC* + H*", "rev-vdW-DF2": [0.1, 0.72, 6.6, 7.8, 8.6], "r²SCAN+rVV10": [0.14, 0.75, 6.3, 7.5, 8.4], "optB88-vdW": [0.15, 0.77, 6.0, 7.3, 8.2], "RPBE": [0.17, 0.8, 5.7, 7.0, 7.9], "bonds_at_the_saddle": "C–H 1.79 Å", "log10_prefactor": 14.1}, {"step": "CHCHCCHC* → CCHCCHC* + H*", "rev-vdW-DF2": [0.12, 0.75, 6.4, 7.6, 8.4], "r²SCAN+rVV10": [0.19, 0.8, 5.8, 7.1, 8.0], "optB88-vdW": [0.17, 0.81, 5.8, 7.1, 8.0], "RPBE": [0.2, 0.84, 5.4, 6.8, 7.8], "bonds_at_the_saddle": "C–H 1.80 Å", "log10_prefactor": 14.2}, {"step": "Ni(CH2CHCH2)* → Ni* + CH2CHCH2*", "rev-vdW-DF2": [0.11, 0.42, 7.8, 8.5, 9.0], "r²SCAN+rVV10": [-0.05, 0.32, 8.9, 9.4, 9.8], "optB88-vdW": [0.26, 0.46, 7.4, 8.1, 8.7], "RPBE": [0.72, 0.9, 2.7, 4.3, 5.4], "bonds_at_the_saddle": "Ni–C 2.65 Å", "log10_prefactor": 12.2}, {"step": "CH2CHCH2* → CH2CHCH* + H*", "rev-vdW-DF2": [0.0, 0.55, 8.3, 9.1, 9.7], "r²SCAN+rVV10": [0.01, 0.59, 7.9, 8.8, 9.4], "optB88-vdW": [0.04, 0.6, 7.8, 8.7, 9.4], "RPBE": [0.07, 0.62, 7.5, 8.5, 9.2], "bonds_at_the_saddle": "C–H 1.75 Å", "log10_prefactor": 14.0}, {"step": "CH2CHCH* → CHCHCH* + H*", "rev-vdW-DF2": [-0.13, 0.45, 9.5, 10.1, 10.6], "r²SCAN+rVV10": [-0.06, 0.5, 8.9, 9.7, 10.3], "optB88-vdW": [-0.11, 0.49, 9.0, 9.8, 10.3], "RPBE": [-0.05, 0.51, 8.8, 9.6, 10.2], "bonds_at_the_saddle": "C–H 1.70 Å", "log10_prefactor": 14.1}, {"step": "CHCHCH* → C2H2* + CH*", "rev-vdW-DF2": [-0.28, 0.75, 5.2, 6.6, 7.6], "r²SCAN+rVV10": [-0.17, 0.81, 4.7, 6.1, 7.1], "optB88-vdW": [-0.23, 0.83, 4.5, 6.0, 7.0], "RPBE": [-0.25, 0.81, 4.7, 6.1, 7.2], "bonds_at_the_saddle": "C–C 1.98 Å", "log10_prefactor": 13.2}, {"step": "2 CH* → C2H2*", "times": "1/5", "rev-vdW-DF2": [-0.32, 0.75, 5.0, 6.5, 7.4], "r²SCAN+rVV10": [-0.52, 0.66, 6.0, 7.3, 8.1], "optB88-vdW": [-0.28, 0.78, 4.6, 6.1, 7.2], "RPBE": [-0.31, 0.78, 4.7, 6.2, 7.2], "bonds_at_the_saddle": "C–C 1.90 Å", "log10_prefactor": 13.0}, {"step": "C2H2* → CHC* + H*", "times": "6/5", "rev-vdW-DF2": [0.31, 1.13, 2.9, 4.8, 6.1], "r²SCAN+rVV10": [0.29, 1.13, 2.9, 4.8, 6.2], "optB88-vdW": [0.34, 1.17, 2.4, 4.4, 5.8], "RPBE": [0.39, 1.24, 1.7, 3.9, 5.3], "bonds_at_the_saddle": "C–H 1.77 Å", "log10_prefactor": 14.7}, {"step": "2 CHC* → CCHCHC*", "times": "3/5", "rev-vdW-DF2": [-0.29, 1.1, 1.1, 3.2, 4.6], "r²SCAN+rVV10": [-0.21, 1.11, 1.0, 3.1, 4.5], "optB88-vdW": [-0.34, 1.11, 1.0, 3.1, 4.6], "RPBE": [-0.37, 1.12, 0.9, 3.0, 4.5], "bonds_at_the_saddle": "C–C 1.98 Å", "log10_prefactor": 12.8}, {"step": "CCHCHC* + O* → CCHCHCO*", "times": "3/5", "rev-vdW-DF2": [0.28, 1.37, -0.8, 1.7, 3.5], "r²SCAN+rVV10": [0.48, 1.5, -2.2, 0.6, 2.5], "optB88-vdW": [0.19, 1.31, -0.2, 2.2, 3.9], "RPBE": [0.02, 1.25, 0.4, 2.7, 4.3], "bonds_at_the_saddle": "C–O 1.85 Å", "log10_prefactor": 13.7}, {"step": "CCHCHCO* → CHCHC* + CO*", "times": "3/5", "rev-vdW-DF2": [-0.67, 0.52, 8.0, 8.9, 9.5], "r²SCAN+rVV10": [-0.59, 0.46, 8.5, 9.4, 10.0], "optB88-vdW": [-0.57, 0.63, 6.8, 7.9, 8.7], "RPBE": [-0.63, 0.53, 7.8, 8.7, 9.4], "bonds_at_the_saddle": "C–C 1.81 Å", "log10_prefactor": 13.4}, {"step": "CHCHC* → CCHC* + H*", "times": "3/5", "rev-vdW-DF2": [0.14, 0.79, 6.0, 7.3, 8.2], "r²SCAN+rVV10": [0.15, 0.82, 5.6, 7.0, 7.9], "optB88-vdW": [0.19, 0.84, 5.3, 6.7, 7.7], "RPBE": [0.21, 0.87, 5.0, 6.5, 7.5], "bonds_at_the_saddle": "C–H 1.79 Å", "log10_prefactor": 14.2}, {"step": "CCHC* + CH* → CHCCHC*", "times": "3/5", "rev-vdW-DF2": [-0.42, 0.84, 4.1, 5.7, 6.8], "r²SCAN+rVV10": [-0.58, 0.83, 4.2, 5.8, 6.9], "optB88-vdW": [-0.39, 0.88, 3.7, 5.4, 6.5], "RPBE": [-0.42, 0.87, 3.8, 5.5, 6.6], "bonds_at_the_saddle": "C–C 1.93 Å", "log10_prefactor": 13.1}, {"step": "CO* + O* → CO2*", "times": "3/5", "rev-vdW-DF2": [1.13, 1.62, -3.8, -0.8, 1.4], "r²SCAN+rVV10": [1.22, 1.52, -2.7, 0.1, 2.1], "optB88-vdW": [1.07, 1.62, -3.7, -0.7, 1.4], "RPBE": [0.49, 1.59, -3.4, -0.5, 1.6], "bonds_at_the_saddle": "O–C 1.59 Å", "log10_prefactor": 13.5}, {"step": "CO2* → CO2(g)", "times": "3/5", "rev-vdW-DF2": [0.15, 0.15, 12.5, 12.6, 12.7], "r²SCAN+rVV10": [0.22, 0.22, 11.8, 12.0, 12.2], "optB88-vdW": [0.21, 0.21, 11.9, 12.1, 12.3], "RPBE": [-0.08, 0.0, 13.0, 13.1, 13.1], "log10_prefactor": 14.0}, {"step": "2 H* → H2*, with no saddle by assumption", "times": "17/5", "note": "Many starts of H2* fell apart as they relaxed on the learned potential PET-MAD, so the simulation lets it split and rejoin with no saddle, beside any path that has one. DFT didn't test that.", "reaction_energy_eV": {"rev-vdW-DF2": 0.82, "r²SCAN+rVV10": 0.85, "optB88-vdW": 0.79, "RPBE": 0.76}}, {"step": "H2* → H2(g)", "times": "17/5", "rev-vdW-DF2": [0.26, 0.26, 11.8, 12.2, 12.4], "r²SCAN+rVV10": [0.35, 0.35, 10.9, 11.4, 11.7], "optB88-vdW": [0.2, 0.2, 12.5, 12.7, 12.9], "RPBE": [0.0, 0.0, 13.0, 13.1, 13.1], "log10_prefactor": 14.4}, {"step": "Ni* → Ni(s)", "reaction_energy_eV": {"rev-vdW-DF2": -1.17, "r²SCAN+rVV10": -1.26, "optB88-vdW": -1.11, "RPBE": -1.05}}]}, {"dose": "O2", "sum": "CCHCCHC* + 3/5 CHCCHC* + 44/5 O2(g) → 37/5 CO2(g) + 8/5 H2O(g) + 6/5 O*", "steps": [{"step": "CCHCCHC* → CCHC* + CHC*", "rev-vdW-DF2": [0.48, 1.47, -1.6, 1.1, 3.0], "r²SCAN+rVV10": [0.52, 1.54, -2.3, 0.5, 2.5], "optB88-vdW": [0.52, 1.48, -1.6, 1.1, 2.9], "RPBE": [0.51, 1.53, -2.2, 0.6, 2.6], "bonds_at_the_saddle": "C–C 2.15 Å", "log10_prefactor": 14.0}, {"step": "CHCCHC* → CCHC* + CH*", "times": "3/5", "rev-vdW-DF2": [0.42, 1.27, -0.2, 2.1, 3.7], "r²SCAN+rVV10": [0.58, 1.41, -1.7, 0.9, 2.7], "optB88-vdW": [0.39, 1.27, -0.1, 2.1, 3.7], "RPBE": [0.42, 1.29, -0.4, 1.9, 3.6], "bonds_at_the_saddle": "C–C 1.93 Å", "log10_prefactor": 13.3}, {"step": "CCHC* → CHC* + C*", "times": "8/5", "rev-vdW-DF2": [0.23, 1.26, 0.3, 2.6, 4.2], "r²SCAN+rVV10": [0.21, 1.19, 1.1, 3.3, 4.8], "optB88-vdW": [0.25, 1.28, 0.1, 2.5, 4.1], "RPBE": [0.34, 1.33, -0.3, 2.1, 3.8], "bonds_at_the_saddle": "C–C 2.03 Å", "log10_prefactor": 13.8}, {"step": "O2(g) → O2*", "times": "44/5", "rev-vdW-DF2": [-1.67, 0.0, 5.2, 5.1, 5.1], "r²SCAN+rVV10": [-1.82, 0.0, 5.2, 5.1, 5.1], "optB88-vdW": [-1.73, 0.0, 5.2, 5.1, 5.1], "RPBE": [-0.91, 0.0, 5.2, 5.1, 5.1]}, {"step": "O2* → 2 O*, with no saddle by assumption", "times": "44/5", "note": "Many starts of O2* fell apart as they relaxed on the learned potential PET-MAD, so the simulation lets it split and rejoin with no saddle, beside any path that has one. DFT didn't test that.", "reaction_energy_eV": {"rev-vdW-DF2": -3.28, "r²SCAN+rVV10": -3.46, "optB88-vdW": -3.27, "RPBE": -3.09}}, {"step": "CHC* + O* → CHCO*", "times": "13/5", "rev-vdW-DF2": [0.09, 1.81, -5.9, -2.6, -0.2], "r²SCAN+rVV10": [0.19, 1.97, -7.6, -4.0, -1.4], "optB88-vdW": [0.12, 1.82, -6.0, -2.7, -0.3], "RPBE": [-0.1, 1.78, -5.6, -2.3, 0.0], "bonds_at_the_saddle": "C–O 1.85 Å", "log10_prefactor": 13.3}, {"step": "CHCO* → CO* + CH*", "times": "13/5", "rev-vdW-DF2": [-0.83, 0.31, 10.2, 10.8, 11.2], "r²SCAN+rVV10": [-0.58, 0.49, 8.3, 9.2, 9.8], "optB88-vdW": [-0.88, 0.3, 10.3, 10.9, 11.2], "RPBE": [-0.91, 0.24, 10.9, 11.4, 11.7], "bonds_at_the_saddle": "C–C 1.80 Å", "log10_prefactor": 13.5}, {"step": "CH* + O* → HCO*", "times": "16/5", "rev-vdW-DF2": [0.52, 1.46, -2.2, 0.5, 2.4], "r²SCAN+rVV10": [0.6, 1.5, -2.7, 0.2, 2.1], "optB88-vdW": [0.49, 1.47, -2.3, 0.4, 2.4], "RPBE": [0.38, 1.47, -2.3, 0.5, 2.4], "bonds_at_the_saddle": "C–O 1.78 Å", "log10_prefactor": 13.4}, {"step": "HCO* → CO* + H*", "times": "16/5", "rev-vdW-DF2": [-1.26, 0.21, 11.3, 11.7, 11.9], "r²SCAN+rVV10": [-1.22, 0.16, 11.8, 12.1, 12.2], "optB88-vdW": [-1.21, 0.25, 10.9, 11.3, 11.6], "RPBE": [-1.31, 0.22, 11.2, 11.6, 11.8], "bonds_at_the_saddle": "C–H 1.17 Å", "log10_prefactor": 13.5}, {"step": "C* + O* → CO*", "times": "8/5", "rev-vdW-DF2": [-1.17, 1.65, -4.0, -1.0, 1.2], "r²SCAN+rVV10": [-1.05, 1.74, -5.0, -1.8, 0.5], "optB88-vdW": [-1.19, 1.65, -4.0, -1.0, 1.2], "RPBE": [-1.51, 1.6, -3.4, -0.5, 1.6], "bonds_at_the_saddle": "C–O 1.83 Å", "log10_prefactor": 13.6}, {"step": "CO* + O* → CO2*", "times": "37/5", "values": "as above"}, {"step": "CO2* → CO2(g)", "times": "37/5", "values": "as above"}, {"step": "H* + O* → OH*", "times": "16/5", "rev-vdW-DF2": [0.22, 1.25, 1.0, 3.3, 4.9], "r²SCAN+rVV10": [0.03, 1.3, 0.5, 2.9, 4.5], "optB88-vdW": [0.19, 1.28, 0.8, 3.1, 4.7], "RPBE": [0.18, 1.23, 1.3, 3.5, 5.1], "bonds_at_the_saddle": "O–H 1.32 Å", "log10_prefactor": 14.3}, {"step": "2 OH* → H2O* + O*", "times": "8/5", "rev-vdW-DF2": [0.25, 0.59, 7.3, 8.3, 9.1], "r²SCAN+rVV10": [0.7, 0.83, 4.8, 6.2, 7.3], "optB88-vdW": [0.26, 0.58, 7.4, 8.4, 9.1], "RPBE": [-0.01, 0.44, 8.9, 9.6, 10.2], "bonds_at_the_saddle": "O–H 1.65 Å, H–O 1.02 Å", "log10_prefactor": 13.5}, {"step": "H2O* → H2O(g)", "times": "8/5", "rev-vdW-DF2": [0.44, 0.44, 10.6, 11.2, 11.6], "r²SCAN+rVV10": [0.59, 0.59, 9.0, 9.9, 10.5], "optB88-vdW": [0.46, 0.46, 10.4, 11.0, 11.5], "RPBE": [0.05, 0.05, 13.0, 13.1, 13.1], "log10_prefactor": 15.1}]}]}, "competing_reactions": {"fastest_steps_of_each_reactant_and_ligand": {"Ni(CH2CHCH2)(Cp)*": [{"step": "Ni(CH2CHCH2)(Cp)* + O* → Ni(CH2CHCH2)* + cyclo[CH(O)CHCHCHCH]*", "note": "Its top isn't a converged saddle, but is held where a learned potential's was.", "rev-vdW-DF2": [-0.42, 0.33, 8.7, 9.3, 9.7], "r²SCAN+rVV10": [-0.42, 0.27, 9.3, 9.8, 10.2], "optB88-vdW": [-0.49, 0.33, 8.7, 9.3, 9.7], "RPBE": [-0.23, 0.42, 7.7, 8.5, 9.0], "log10_prefactor": 12.2}, {"step": "Ni(CH2CHCH2)(Cp)* → Ni(cyclo[CCHCHCHCH])(CH2CHCH2)* + H*", "rev-vdW-DF2": [-1.73, 0.55, 8.1, 9.0, 9.6], "r²SCAN+rVV10": [-1.84, 0.5, 8.6, 9.3, 9.9], "optB88-vdW": [-1.71, 0.53, 8.3, 9.1, 9.7], "RPBE": [-1.18, 0.42, 9.5, 10.1, 10.6], "bonds_at_the_saddle": "C–H 1.65 Å", "log10_prefactor": 13.8}, {"step": "Ni(CH2CHCH2)(Cp)* → Ni(CH2CHCH2)* + (Cp)*", "values": "as above"}, {"step": "Ni(CH2CHCH2)(Cp)* → Ni(CH2CHCH2)Cp(g)", "rev-vdW-DF2": [1.08, 1.08, 5.5, 7.4, 8.8], "r²SCAN+rVV10": [1.18, 1.18, 4.4, 6.5, 8.0], "optB88-vdW": [1.03, 1.03, 6.1, 7.9, 9.1], "RPBE": [-0.55, 0.0, 13.0, 13.1, 13.1], "log10_prefactor": 16.9}], "O2*": [{"step": "O2* → 2 O*", "rev-vdW-DF2": [-3.28, 0.04, 12.4, 12.4, 12.5], "r²SCAN+rVV10": [-3.46, 0.01, 12.7, 12.7, 12.7], "optB88-vdW": [-3.27, 0.04, 12.3, 12.4, 12.4], "RPBE": [-3.09, 0.07, 12.0, 12.1, 12.2], "bonds_at_the_saddle": "O–O 1.51 Å", "log10_prefactor": 12.7}, {"step": "O2* → O2(g)", "rev-vdW-DF2": [1.67, 1.67, -0.8, 2.2, 4.2], "r²SCAN+rVV10": [1.82, 1.82, -2.5, 0.8, 3.1], "optB88-vdW": [1.73, 1.73, -1.4, 1.7, 3.8], "RPBE": [0.91, 0.91, 7.3, 8.9, 10.0], "log10_prefactor": 16.9}], "NH3*": [{"step": "NH3* → NH3(g)", "rev-vdW-DF2": [0.98, 0.98, 5.8, 7.3, 8.4], "r²SCAN+rVV10": [1.05, 1.05, 5.0, 6.7, 7.9], "optB88-vdW": [0.99, 0.99, 5.7, 7.3, 8.4], "RPBE": [11.1, 11.8, 12.2], "log10_prefactor": 15.9}, {"step": "NH3* + N* → NH2* + NH*", "rev-vdW-DF2": [-0.27, 0.93, 3.7, 5.1, 6.2], "r²SCAN+rVV10": [-0.42, 0.9, 4.0, 5.3, 6.3], "optB88-vdW": [-0.25, 0.94, 3.6, 5.1, 6.1], "RPBE": [-0.13, 0.98, 3.1, 4.7, 5.7], "bonds_at_the_saddle": "N–H 1.16 Å, N–H 1.55 Å", "log10_prefactor": 13.3}, {"step": "NH3* + O* → NH2* + OH*", "rev-vdW-DF2": [0.24, 1.02, 3.0, 4.7, 5.9], "r²SCAN+rVV10": [-0.02, 0.79, 5.3, 6.7, 7.6], "optB88-vdW": [0.25, 1.0, 3.1, 4.8, 6.1], "RPBE": [0.4, 1.07, 2.4, 4.3, 5.6], "bonds_at_the_saddle": "N–H 2.39 Å, H–O 0.98 Å", "log10_prefactor": 13.6}, {"step": "NH3* → NH2* + H*", "rev-vdW-DF2": [0.02, 1.26, 0.5, 2.5, 4.0], "r²SCAN+rVV10": [-0.06, 1.28, 0.3, 2.4, 3.9], "optB88-vdW": [0.07, 1.32, -0.2, 2.0, 3.5], "RPBE": [0.22, 1.45, -1.5, 0.9, 2.6], "bonds_at_the_saddle": "N–H 1.50 Å", "log10_prefactor": 13.6}], "CH2CHCH2*": [{"step": "CH2CHCH2* → CH2CHCH* + H*", "values": "as above"}, {"step": "CH2CHCH2* + O* → CH2CHCH* + OH*", "rev-vdW-DF2": [0.22, 1.23, 1.1, 3.2, 4.7], "r²SCAN+rVV10": [0.05, 1.14, 2.0, 3.9, 5.3], "optB88-vdW": [0.23, 1.28, 0.6, 2.7, 4.3], "RPBE": [0.25, 1.26, 0.8, 2.9, 4.4], "bonds_at_the_saddle": "C–H 1.44 Å, H–O 1.28 Å", "log10_prefactor": 14.0}], "(Cp)*": [{"step": "(Cp)* → CHCHCHCHCH*", "values": "as above"}, {"step": "(Cp)* → cyclo[CCHCHCHCH]* + H*", "rev-vdW-DF2": [0.67, 1.19, 2.2, 4.2, 5.6], "r²SCAN+rVV10": [0.68, 1.25, 1.6, 3.7, 5.1], "optB88-vdW": [0.72, 1.24, 1.6, 3.7, 5.2], "RPBE": [0.74, 1.28, 1.2, 3.4, 4.9], "bonds_at_the_saddle": "C–H 1.89 Å", "log10_prefactor": 14.7}, {"step": "(Cp)* + O* → cyclo[CCHCHCHCH]* + OH*", "rev-vdW-DF2": [0.9, 1.54, -1.9, 0.7, 2.5], "r²SCAN+rVV10": [0.72, 1.34, 0.2, 2.5, 4.0], "optB88-vdW": [0.9, 1.58, -2.4, 0.3, 2.2], "RPBE": [0.92, 1.59, -2.5, 0.2, 2.2], "bonds_at_the_saddle": "C–H 1.52 Å, H–O 1.18 Å", "log10_prefactor": 14.2}]}, "the_precursor_alone": {"about": "One dose and purge of the precursor on the clean face at 400 °C, in rev-vdW-DF2's simulation.", "gases_given_off_less_taken_up_per_nm2": {"H2(g)": 6.8, "Ni(CH2CHCH2)Cp(g)": -2.2, "C2H2(g)": 0.0097}, "left_on_each_nm2": {"CCHCHC*": 2.3, "CCHCCHC*": 0.99, "CHCCHC*": 0.78}, "one_of_its_routes": "Ni(CH2CHCH2)Cp(g) → Ni(s) + 2 CCHCHC* + 3 H2(g)", "steps": [{"step": "Ni(CH2CHCH2)Cp(g) → Ni(CH2CHCH2)(Cp)*", "values": "as above"}, {"step": "Ni(CH2CHCH2)(Cp)* → Ni(cyclo[CCHCHCHCH])(CH2CHCH2)* + H*", "values": "as above"}, {"step": "Ni(cyclo[CCHCHCHCH])(CH2CHCH2)* → Ni(CH2CHCH2)* + cyclo[CCHCHCHCH]*", "note": "Its lowest proposed path only rose, with no saddle, so the barrier is a lower bound for that path.", "rev-vdW-DF2": [0.91, 0.91, 4.4, 6.0, 7.1], "r²SCAN+rVV10": [1.04, 1.04, 3.0, 5.0, 6.4], "optB88-vdW": [0.88, 0.88, 4.7, 6.4, 7.4], "RPBE": [0.62, 0.69, 6.1, 7.3, 8.2], "log10_prefactor": 14.0}, {"step": "cyclo[CCHCHCHCH]* → CHCHCHCHC*", "rev-vdW-DF2": [-0.25, 0.58, 7.0, 8.0, 8.7], "r²SCAN+rVV10": [-0.37, 0.61, 6.7, 7.7, 8.5], "optB88-vdW": [-0.23, 0.65, 6.2, 7.4, 8.2], "RPBE": [-0.17, 0.7, 5.7, 6.9, 7.8], "bonds_at_the_saddle": "C–C 1.92 Å", "log10_prefactor": 13.1}, {"step": "CHCHCHCHC* → CHCCHCHC* + H*", "rev-vdW-DF2": [-0.28, 0.75, 6.7, 7.9, 8.8], "r²SCAN+rVV10": [-0.09, 0.98, 4.2, 5.9, 7.0], "optB88-vdW": [-0.24, 0.76, 6.6, 7.8, 8.6], "RPBE": [-0.29, 0.72, 7.0, 8.2, 9.0], "bonds_at_the_saddle": "C–H 1.52 Å", "log10_prefactor": 14.5}, {"step": "CHCCHCHC* → CCHCHC* + CH*", "rev-vdW-DF2": [0.39, 1.11, 1.4, 3.4, 4.8], "r²SCAN+rVV10": [0.41, 1.06, 1.9, 3.8, 5.2], "optB88-vdW": [0.43, 1.18, 0.7, 2.8, 4.3], "RPBE": [0.55, 1.32, -0.8, 1.6, 3.3], "bonds_at_the_saddle": "C–C 1.93 Å", "log10_prefactor": 13.2}, {"step": "Ni(CH2CHCH2)* → Ni* + CH2CHCH2*", "values": "as above"}, {"step": "CH2CHCH2* → CH2CHCH* + H*", "values": "as above"}, {"step": "CH2CHCH* → CHCHCH* + H*", "values": "as above"}, {"step": "CHCHCH* → C2H2* + CH*", "values": "as above"}, {"step": "2 CH* → C2H2*", "values": "as above"}, {"step": "C2H2* → CHC* + H*", "times": "2", "values": "as above"}, {"step": "2 CHC* → CCHCHC*", "values": "as above"}, {"step": "2 H* → H2*, with no saddle by assumption", "times": "3", "values": "as above"}, {"step": "H2* → H2(g)", "times": "3", "values": "as above"}, {"step": "Ni* → Ni(s)", "values": "as above"}]}, "by_thermodynamics": {"about": "Each reactant's most favourable overall reaction by itself or with the film, whatever its rate, among the calculated solids and this network's gases, by rev-vdW-DF2's free energy at 300 °C.", "Ni(CH2CHCH2)Cp": {"reaction": "Ni(CH2CHCH2)Cp(g) → Ni(s) + 11/2 C(s) + 5/2 CH4(g)", "electronic energy, and free energy at 200, 300 and 400 °C with each gas at 1 bar, in eV": {"rev-vdW-DF2": [-4.39, -5.11, -5.25, -5.38], "r²SCAN+rVV10": [-4.53, -5.25, -5.39, -5.52], "optB88-vdW": [-4.5, -5.22, -5.36, -5.49], "RPBE": [-3.59, -4.31, -4.45, -4.57]}, "agreement": "The functionals agree on the sign at 300 °C, where they differ by up to 0.94 eV, or 18% of its mean size."}, "O2": {"reaction": "2 Ni(s) + O2(g) → 2 NiO(s)", "electronic energy, and free energy at 200, 300 and 400 °C with each gas at 1 bar, in eV": {"rev-vdW-DF2": [-2.99, -2.14, -1.96, -1.79], "r²SCAN+rVV10": [-5.02, -4.16, -3.99, -3.82], "optB88-vdW": [-3.4, -2.54, -2.37, -2.2], "RPBE": [-2.08, -1.22, -1.05, -0.88]}, "agreement": "The functionals agree on the sign at 300 °C, where they differ by up to 2.94 eV, or 126% of its mean size."}, "NH3": {"reaction": "NH3(g) → 3/2 H2(g) + 1/2 N2(g)", "electronic energy, and free energy at 200, 300 and 400 °C with each gas at 1 bar, in eV": {"rev-vdW-DF2": [0.84, -0.01, -0.12, -0.24], "r²SCAN+rVV10": [0.99, 0.14, 0.03, -0.09], "optB88-vdW": [0.77, -0.08, -0.19, -0.31], "RPBE": [0.8, -0.05, -0.16, -0.28]}, "agreement": "The functionals disagree on the sign at 300 °C, where they differ by up to 0.22 eV, or 176% of its mean size."}}, "decomposition_in_the_gas": {"method": "Single points in Gaussian bases in our DFT code, on PBE0-D3(BJ) structures, for the single steps that a search with the learned potential OrbMol-v2 found likeliest. Saddles have transition-state theory's rates, and bonds that break without one a ceiling, from rejoining at every collision. The rates are for 10 Pa of the vapour in 100 Pa of N2, and are forward ones alone, so less is lost where the products rejoin. Surfaces, chains and routes of several steps aren't counted, and can be far faster. Against 5 measured rates of silanes' and aluminium alkyls' eliminations at high pressure, the rates were off by a mean factor of 18.1 in ωB97M-V, 19.8 in PBE0-D3(BJ) and 86.0 in r²SCAN-D4. As free-energy barriers, in ωB97M-V, 8 differences between them of over 0.2 eV (0.68 on average) were 29% off, and 100% had the right sign. So ωB97M-V missed our pass mark (tenfold, with differences under 50% off and 85% right in sign). No transition metal's rate was checked, nor the slowing at low pressure. These rates aren't in the simulation.", "Ni(CH2CHCH2)Cp": {"fastest_at_400_°C": "Ni(CH2CHCH2)Cp → NiHCp + CH2CCH2", "doubts": ["Some of these results are doubtful; see the notes after them."], "log10 of a ceiling on the calculated channels' forward rate per second at 200, 300 and 400 °C": {"ωB97M-V": [-7.3, -2.6, 0.7], "PBE0-D3(BJ)": [-8.6, -3.6, -0.2], "r²SCAN-D4": [-12.4, -6.8, -2.9], "ωB97M(2)": [-23.1, -15.6, -10.4], "CCSD(T)": [-15.0, -8.9, -4.7]}, "notes_on_the_results": {"doubts": ["The fastest channel, Ni(CH2CHCH2)Cp → NiHCp + CH2CCH2, needs a change of spin, so its real rate may be lower by many powers of ten.", "ωB97M-V's energy of Ni(CH2CHCH2)Cp → NiHCp + CH2CCH2 is 70 kJ/mol below CCSD(T)'s 337 (both electronic), so the main value is unsure.", "The energy of Ni(CH2CHCH2)Cp → NiHCp + CH2CCH2 by ωB97M(2) lies 97 kJ/mol outside the other functionals' 267 to 313 (all electronic). Either side may be wrong."]}}, "O2": {"fastest_at_400_°C": "O2 → 2 O", "log10 of a ceiling on the calculated channels' forward rate per second at 200, 300 and 400 °C": {"ωB97M-V": [-48.3, -38.7, -32.0], "PBE0-D3(BJ)": [-49.1, -39.4, -32.5], "r²SCAN-D4": [-51.4, -41.2, -34.1], "ωB97M(2)": [-47.9, -38.4, -31.7], "CCSD(T)": [-45.8, -36.6, -30.2]}}, "NH3": {"fastest_at_400_°C": "NH3 → NH2 + H", "log10 of a ceiling on the calculated channels' forward rate per second at 200, 300 and 400 °C": {"ωB97M-V": [-38.2, -29.6, -23.6], "PBE0-D3(BJ)": [-36.8, -28.6, -22.7], "r²SCAN-D4": [-36.3, -28.1, -22.3], "ωB97M(2)": [-38.4, -29.8, -23.8], "CCSD(T)": [-37.9, -29.4, -23.5]}}}}, "simulated_growth": {"about": "Simulated every 25 °C. Growth is the metal's atoms a nm² in the last cycle, and counts from 0.15. It's unlimited, as in chemical vapour deposition, if it's over 30 or if a dose of the precursor by itself still deposits over a quarter as much after 200 to 1,900 s of it, on the shared steps, which lack any traps or routes that this cycle's add. That deposit may then still be changing, by tenfold or more. What one reactant deposits otherwise is named at about that share, and etching is a net loss of the metal. Such rates assume an endless supply of gas. Self-limited growth needn't be saturated, since the cycle may clear the residues that stop a reactant by itself. A window is where growth is self-limited, the metal's share of the deposit is within 9 at.% of the film's, the precursor doesn't go on depositing with its residues, and no foreign solid is named. One is named only if it's favoured at the end of every dose (in unlimited growth, of the precursor's), among the elements and the incomplete set of compounds, nearly all binary, that were calculated. The face also has to hold over one atom a nm² of each of its foreign elements, even if only in whole ligands, so a solid may be favoured within a window too. Of several, the one that gains most for each of its atoms is named, though another may be more stable. Where the cycles swing, and no solid passes that test in all of them, one that passes it in over half of them is named. All four functionals put every checked deposition from a halide, a carbonyl or RuO4 too far uphill, by about half of its enthalpy's mean size, so a lack of growth, or etching, may be false even where they agree.", "doubt": "With no Hubbard U, rev-vdW-DF2 forms NiO from its elements with a static energy of -1.50 eV, 40% less in size than r²SCAN+rVV10's -2.51, so it may miss an oxide. The precursor's carbon has no sink in the model's main runs, so any that stays shuts the face, and limits the growth by assumption. A lack of deposition by the precursor alone, or a window's upper end, is therefore no sign that it's stable. In the other limit, if its carbon can also become graphite with no barrier, which may be too easy, the precursor alone first goes on depositing at 300 °C in rev-vdW-DF2. Only bare C atoms and chains become graphite, so any other fragments can jam the face, and delay that by over 100 K. NiO leaves as fast as its vapour pressure in the model allows at 550 to 650 °C in RPBE. That rate is an upper bound, and the pressure can be several powers of ten off, so any etching, onset or end of growth there is unsure. At 225 °C in r²SCAN+rVV10 the cycles don't settle, but swing, and their mean is given. Such swings need the model's uniform layer, and may not be real. Near or below the simulated amounts of O*, DFT's layers rebuild the face or react, so their saturation is unsure, and a real face may go on reacting.", "rev-vdW-DF2": {"°C": [100, 150, 200, 250, 300, 350, 400], "Ni in a cycle": [0, 0, 1.6, 2.5, 2.6, 2.7, 2.8], "Ni from the precursor alone, with no sink for its carbon": [0, 0, 0, 0, 0, 0, 0], "Ni from the precursor alone, if its residues can form solids, and its carbon graphite, with no barrier": [0, 0, 0, 0, 3.8, 17, 400], "C left in broken ligands by its first dose": [12, 14, 16, 17, 17, 17, 17], "at_175_°C_where_the_cycles_give_no_growth": {"left_on_each_nm2": {"O*": 9.5, "CHCCHC*": 2.3, "CCHCCHC*": 1.5, "NiO(CH2CHCH2)*": 0.15}, "most_limiting_step": "The face is still slowly filling with C, of which the doses remove less than they bring."}}, "r²SCAN+rVV10": {"outcomes": {"50 °C": "no growth of Ni, with solid NiO favoured", "75 to 150 °C": "no growth of Ni, with solid C favoured", "175 °C": "no growth of Ni, with solid NiO favoured", "200 to 225 °C": "self-limited growth, with solid C favoured", "250 to 650 °C": "self-limited growth"}, "°C": [100, 150, 200, 250, 300, 350, 400], "Ni in a cycle": [0, 0, 1.8, 2.6, 2.2, 2.2, 2.2], "Ni from the precursor alone, with no sink for its carbon": [0, 0, 0.013, 0, 0, 0, 0], "Ni from the precursor alone, if its residues can form solids, and its carbon graphite, with no barrier": [0, 0, 0.021, 2.8, 9.4, 28, 540], "where_the_layer_swings_from_cycle_to_cycle_so_that_the_last_ones'_mean_is_given": "225 °C", "C left in broken ligands by its first dose": [11, 12, 13, 17, 18, 18, 18], "at_175_°C_where_the_cycles_give_no_growth": {"left_on_each_nm2": {"O*": 12, "CHCCHC*": 3.3, "CCHCCHC*": 0.6, "NiO(CH2CHCH2)*": 0.2}, "most_limiting_step": "None was confirmed. Making Ni(cyclo[CCHCHCHCH])* → Ni* + cyclo[CCHCHCHCH]* ten times faster both ways raises the growth a few cycles later from 7.3e-05 to 0.0004, the most of 38 tried that pile up no residue, but that gain fades. Over the last 20 of 200 more cycles the mean growth is 9.1e-06 with that haste, and 1.4e-05 without. No other step was followed so long."}}, "optB88-vdW": {"°C": [100, 150, 200, 250, 300, 350, 400], "Ni in a cycle": [0, 0, 0, 2.5, 2.5, 2.5, 2.6], "Ni from the precursor alone, with no sink for its carbon": [0, 0.0061, 0, 0, 0, 0, 0], "Ni from the precursor alone, if its residues can form solids, and its carbon graphite, with no barrier": [0, 0.0061, 0, 0, 2.7, 14, 260], "C left in broken ligands by its first dose": [12, 13, 16, 16, 17, 17, 17], "at_200_°C_where_the_cycles_give_no_growth": {"left_on_each_nm2": {"O*": 9.5, "CCHCCHC*": 2.0, "CHCCHC*": 1.8}, "most_limiting_step": "None was confirmed. Making O2* → O2(g) ten times faster both ways raises the growth a few cycles later from 0.00085 to 0.0013, the most of 4 tried that pile up no residue, but that gain fades. Over the last 20 of 200 more cycles the mean growth is 0.00046 with that haste, and 0.00053 without. No other step was followed so long."}}, "RPBE": {"outcomes": {"50 to 200 °C": "no growth of Ni, with solid NiO favoured", "225 to 575 °C": "no growth of Ni"}, "°C": [100, 150, 200, 250, 300, 350, 400], "Ni in a cycle": [0, 0, 0, 0, 0, 0, 0], "Ni from the precursor alone, with no sink for its carbon": [0, 0, 0, 0, 0, 0, 0], "Ni from the precursor alone, if its residues can form solids, and its carbon graphite, with no barrier": [0, 0, 0, 0, 0, 0, 0], "C left in broken ligands by its first dose": [0, 0, 0, 0, 0, 0, 0], "at_400_°C_where_the_cycles_give_no_growth": {"left_on_each_nm2": {"O*": 5.2}, "most_limiting_step": "Ni(CH2CHCH2)(Cp)* → Ni(cyclo[CCHCHCHCH])(CH2CHCH2)* + H*, in the dose and purge of Ni(CH2CHCH2)Cp. Its barrier on the bare face is 0.42 eV. Made ten times faster both ways, it raises the growth a few cycles later from 9.4e-06 to 6.9e-05, the most of 63 tried that pile up no residue. Over the last 20 of 200 more cycles the mean growth is 6.9e-05 with that haste, and 9.4e-06 without."}}, "rev-vdW-DF2, if every adsorbate crowds every other": {"50 to 300 °C": "no growth of Ni, with solid C favoured", "325 °C": "no growth of Ni", "350 °C": "self-limited growth, with solid C favoured", "375 to 600 °C": "self-limited growth", "625 to 650 °C": "unlimited growth, with solid C favoured"}}, "one_simulated_cycle": {"about": "Cycle 3 of rev-vdW-DF2's simulation at 325 °C, on each nm². Only the largest amounts are given.", "doses": [{"dose": "Ni(CH2CHCH2)Cp", "gases_given_off_less_taken_up": {"H2(g)": 8.7, "CO(g)": 3.6, "Ni(CH2CHCH2)Cp(g)": -2.6, "CO2(g)": 0.87, "H2O(g)": 0.5}, "left_after_its_purge": {"O*": 3.4, "CHCCHC*": 3.0, "CCHCCHC*": 0.92}}, {"dose": "O2", "gases_given_off_less_taken_up": {"O2(g)": -22, "CO2(g)": 17, "H2O(g)": 3.9, "H2(g)": 0.025}, "left_after_its_purge": {"O*": 9.5}}, {"dose": "NH3", "gases_given_off_less_taken_up": {"H2O(g)": 0.18, "NH3(g)": -0.13, "N2(g)": 0.057, "H2(g)": 0.0067, "NO(g)": 0.0062}, "left_after_its_purge": {"O*": 9.3}}]}, "simulated_window_up_to_400_°C": {"rev-vdW-DF2": "225 to 400 °C", "r²SCAN+rVV10": "250 to 400 °C", "optB88-vdW": "250 to 400 °C", "RPBE": "none", "agreement": "The functionals disagree on whether there is one.", "rev-vdW-DF2, if every adsorbate crowds every other": "375 to 400 °C", "what the precursor's own deposition leaves of each window if its carbon can also become graphite with no barrier": {"rev-vdW-DF2": "225 to 275 °C", "r²SCAN+rVV10": "275 °C", "optB88-vdW": "250 to 275 °C"}, "caveat": "Within rev-vdW-DF2's window, a long dose of the precursor by itself favours solid C. It might go on decomposing on that solid, which the model can't show, so a real window may end far lower.", "solids_within_a_cycle": "At 325 °C rev-vdW-DF2 favours solid C after Ni(CH2CHCH2)Cp, by 0.93 eV an atom; and NiO after O2, by 0.39 eV an atom. The model keeps such atoms on top, for another dose to remove, so a real film may be less pure, or that solid.", "self-limited growth, without the window's other conditions": {"rev-vdW-DF2": "200 to 400 °C", "r²SCAN+rVV10": "200 to 400 °C", "optB88-vdW": "225 to 400 °C", "RPBE": "none"}}}